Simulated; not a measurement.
{"material": "amorphous SiO₂/largely crystalline HfO₂ with an oxide layer of Tc, at 10.9×10¹⁴ cations/cm²", "family": "thinner and thicker dipole layers between amorphous silica and largely crystalline hafnia", "design": {"dopant": "Tc", "codopant": null, "share": 50, "cations": 12}, "added_cations_1e14_per_cm2": {"Tc": 10.88}, "method": "Learned potentials made this structure. NEP89 quenched the two films, and PET-MAD relaxed them, and then, with every mass set to 25 u, melted the middle of the stack at 5000 K, held it at 3200 K for 4.5 ps, cooled it to 1400 K in 9 ps and then to 100 K, and relaxed it. r²SCAN at 500 eV (PAW, Γ point, dipole correction) then relaxed it for up to 12 steps, towards 0.12 eV/Å. Atoms tagged 0 stayed where the potentials put them, and those tagged 2 moved as one body. The undoped stacks' and crystalline oxides' values were calculated beforehand in the DFT code, with the same PAW files. A threshold shift is the vacuum step of a blank, which is the same stack with a layer of HfO₂, less this stack's. In trials with Tc alone, at eight cations a cell, no chain of bonds joined the silica to the hafnia in 8 of 11 cells. The shift of such a cell is that of two separate faces with the oxide between them, and not of a bonded gate stack. The blank's layer has as many cations as this one. What HSE06 adds to the blank is taken from a blank with eight. No cell was tested for whether bonds still join the silica to the hafnia.", "check_against_measurements": "At this dose the method failed its check. With La, Al and Y, mean shifts from the blank were 0.37 V off, where predicting no shift gives 0.29, though the three came out in the measured order. From the stack with no layer, which wasn't the check's zero, they were 0.20 V off. The measured values were interpolated or scaled from other doses, and the other elements and quantities are unchecked at this one. No measured shift was compared for Tc.", "limits": "There is no silicon channel, gate metal or fixed charge, and the layer was put at the interface by hand. The potentials have no explicit long-range electrostatics. PET-MAD's energies favour large dipoles more than r²SCAN's do, so it probably exaggerates differences between layers. The slab's free faces can set its gap. The melt's height is fixed by an assumed volume for each oxide, which the added thickness mostly repeats.", "note": "This is one small glass. Its step scatters from glass to glass by 0.6 to 1.2 V, depending on the layer, so only the mean of many is a prediction. A state's shares are as the DFT code divides it among the atoms, and another division would give other shares.", "zero_of_the_shifts": "The blank only adds HfO₂ to HfO₂, which should shift nothing, yet its vacuum step lies 0.41 ± 0.05 V from that of the stack with no layer, for an unknown cause. So the zero of these shifts is unsure by about that much, and those from the blank were mostly more negative than the measured ones.", "left_out_of_the_mean_because": "the gap was under 0.2 eV", "r2SCAN": {"vacuum_step_hafnia_less_silica_eV": -1.235, "slab_gap_eV": 0.007, "highest_filled_state_shares": {"Si": 0.0, "O": 0.99, "Hf": 0.0, "Tc": 0.01}, "lowest_empty_state_shares": {"Si": 0.0, "O": 0.99, "Hf": 0.0, "Tc": 0.01}, "threshold_shift_V": -1.347, "largest_force_left_eV_per_angstrom": 0.329, "dopants": {"Tc": {"effective_coordination_number": 3.88, "oxygen_bond_angstrom": 1.739, "share_of_its_oxygens_on_Si": 0.09, "share_of_its_oxygens_on_Hf": 0.18}}, "Si_O_Si_bridges": 46, "oxygens_on_one_Si": 4, "O_O_bonds": 1}, "structure_from_the_learned_potentials": {"cell_angstrom": [10.5, 10.5, 35.0], "elements": "Si O O O O O Si O O O O O Si Si O Si O O O Si O O O Si O Si Si Si O O Si Si O Si Si Si O O O Si Si O Si O O Si O O O O O Si O Si O O O O Si O Si O Si O O O O O O O O O O O O O O O Hf Hf O O O O O Hf Hf Hf Hf O O O O O O O Hf O Hf Hf O Hf O Hf Hf O O O O O Hf O O O O O O Hf O O O Hf O O Hf Hf O Hf O O Hf O Hf Hf O Hf O O O O O O Hf Hf O O O O O O O O O Tc O O O O O O O O O Tc O O O Tc Tc O O Tc Tc O O O O O Tc O O O O O O O O Tc Tc O O O O Tc O Tc Tc O", "tags": "110111110011111110000100100001110110001000001000001010101010001011100111111222121221212111212211212222212221112112122112121111122212212211122211111111111111111111111111111111111111111111111111111111", "positions_angstrom": [[10.33, 2.091, 11.474], [9.745, 2.816, 14.593], [5.498, 1.942, 7.641], [5.401, 7.732, 11.695], [8.871, 1.428, 11.77], [3.617, 7.992, 9.676], [2.576, 6.855, 9.25], [1.864, 3.044, 13.839], [8.62, 5.064, 6.541], [3.021, 6.167, 7.848], [6.455, 0.045, 24.23], [7.586, 3.485, 10.695], [4.949, 8.532, 10.39], [7.476, 2.292, 11.778], [4.318, 5.503, 12.508], [8.124, 2.749, 14.713], [5.202, 4.684, 10.237], [2.45, 4.68, 5.638], [6.457, 4.384, 7.87], [3.416, 8.642, 6.102], [3.221, 0.674, 7.281], [7.758, 5.729, 9.312], [1.993, 8.897, 6.898], [6.089, 3.212, 6.819], [7.556, 4.028, 15.519], [8.752, 9.887, 7.163], [2.376, 6.126, 6.333], [6.188, 8.374, 7.653], [5.011, 3.895, 5.815], [3.975, 1.639, 9.775], [3.807, 4.838, 11.117], [4.644, 1.025, 11.147], [9.232, 0.253, 5.864], [6.859, 4.92, 10.444], [0.349, 3.653, 13.753], [0.744, 7.982, 7.425], [3.233, 3.182, 7.634], [9.786, 8.64, 7.336], [1.11, 7.525, 8.96], [7.53, 5.58, 7.657], [8.826, 3.444, 6.442], [0.48, 1.343, 7.481], [0.002, 1.269, 5.922], [3.533, 9.895, 5.072], [2.667, 5.724, 10.381], [3.462, 3.5, 6.034], [7.404, 2.807, 5.971], [4.726, 8.61, 7.036], [8.807, 0.345, 8.483], [3.287, 2.171, 5.128], [9.017, 3.222, 17.385], [3.953, 1.818, 8.183], [1.469, 0.124, 14.964], [2.821, 0.724, 5.675], [2.942, 3.523, 11.472], [9.991, 2.781, 5.515], [6.181, 1.447, 11.358], [9.069, 2.975, 7.984], [5.666, 6.437, 12.608], [6.768, 6.92, 7.235], [9.789, 1.638, 8.542], [0.836, 6.633, 6.495], [2.473, 2.344, 12.478], [7.237, 9.408, 6.989], [4.579, 9.966, 10.946], [10.489, 2.07, 9.892], [1.212, 1.407, 11.991], [3.229, 7.18, 5.421], [1.272, 0.677, 5.161], [6.926, 5.699, 11.879], [7.344, 2.836, 13.298], [6.118, 8.554, 9.26], [3.687, 5.337, 26.244], [8.975, 5.411, 26.286], [8.9, 3.614, 24.429], [10.044, 5.34, 29.879], [1.987, 5.346, 29.918], [7.556, 3.598, 28.11], [2.514, 8.724, 24.508], [0.839, 0.091, 29.499], [4.789, 6.906, 21.321], [10.082, 3.59, 27.922], [1.989, 8.84, 29.918], [7.604, 5.567, 22.507], [4.789, 5.352, 29.86], [10.264, 0.053, 25.824], [3.42, 8.845, 28.384], [10.366, 3.562, 25.779], [2.425, 5.354, 24.578], [3.524, 0.082, 24.382], [4.791, 1.852, 29.862], [0.992, 8.934, 25.912], [10.081, 7.092, 27.922], [4.83, 7.097, 27.901], [10.405, 8.136, 21.667], [8.96, 1.807, 26.257], [8.672, 5.348, 28.406], [0.974, 1.658, 25.686], [8.672, 1.848, 28.406], [0.84, 7.093, 29.5], [7.558, 7.1, 28.11], [6.08, 0.1, 29.494], [4.789, 8.849, 29.858], [2.551, 2.006, 24.412], [0.841, 3.592, 29.501], [2.301, 0.092, 28.1], [4.829, 3.595, 27.905], [0.99, 10.124, 23.561], [1.274, 3.659, 24.276], [6.223, 1.935, 25.848], [6.082, 3.599, 29.493], [5.747, 3.974, 21.011], [3.693, 8.807, 26.234], [7.229, 5.35, 29.923], [3.702, 1.904, 26.215], [2.304, 3.595, 28.103], [10.045, 8.848, 29.878], [7.609, 8.879, 24.598], [3.958, 2.017, 19.927], [1.991, 1.841, 29.918], [0.737, 4.453, 19.784], [6.082, 7.1, 29.49], [8.448, 3.983, 20.733], [2.578, 8.405, 22.333], [5.112, 7.107, 25.826], [7.713, 5.408, 24.679], [7.752, 2.199, 22.413], [3.421, 1.845, 28.386], [7.232, 1.851, 29.928], [7.554, 0.101, 28.112], [5.066, 3.618, 25.788], [7.229, 8.851, 29.924], [3.42, 5.347, 28.386], [5.04, 0.113, 25.753], [2.301, 7.095, 28.099], [8.672, 8.851, 28.404], [8.925, 8.793, 26.227], [6.231, 5.272, 26.062], [4.231, 10.073, 21.145], [4.828, 0.098, 27.905], [10.049, 1.842, 29.874], [10.08, 0.088, 27.919], [10.386, 7.078, 25.788], [7.726, 1.767, 24.479], [8.94, 0.092, 24.327], [9.088, 7.017, 24.205], [9.225, 5.839, 17.47], [2.581, 10.319, 15.29], [1.283, 7.051, 24.302], [0.286, 2.85, 22.077], [3.426, 7.069, 15.076], [0.35, 5.183, 14.283], [5.89, 10.195, 13.87], [6.118, 0.374, 15.39], [1.706, 5.913, 17.172], [3.782, 1.398, 12.486], [8.49, 6.765, 20.293], [6.987, 4.52, 18.498], [2.59, 5.515, 22.362], [4.475, 6.479, 17.564], [7.734, 1.331, 15.421], [1.056, 7.48, 12.654], [2.434, 6.926, 19.961], [10.23, 4.05, 21.062], [6.083, 9.648, 16.536], [6.456, 3.805, 23.902], [6.185, 8.901, 26.09], [2.894, 7.041, 16.842], [3.986, 1.22, 21.407], [0.308, 1.044, 17.258], [4.864, 1.453, 15.683], [7.835, 4.976, 17.13], [4.954, 6.005, 15.703], [8.282, 0.59, 18.238], [6.565, 7.118, 24.406], [9.066, 7.391, 13.784], [5.27, 1.804, 22.353], [0.966, 5.325, 26.078], [7.029, 3.798, 22.028], [5.911, 6.729, 14.164], [3.768, 3.641, 24.269], [1.406, 10.284, 20.623], [6.755, 6.23, 16.467], [3.797, 7.079, 24.313], [4.546, 4.45, 15.51], [9.492, 0.199, 21.658], [10.066, 2.082, 19.734], [9.538, 1.713, 18.142], [0.182, 7.001, 14.002], [0.759, 7.815, 15.368], [2.713, 8.616, 17.378], [2.536, 1.639, 22.378], [7.882, 8.384, 22.456], [8.823, 7.0, 21.902], [10.16, 5.536, 22.097], [0.393, 9.834, 21.877], [3.122, 6.942, 21.496], [10.364, 3.571, 12.191]]}, "structure_after_r2SCAN": {"cell_angstrom": [10.5, 10.5, 35.0], "elements": "Si O O O O O Si O O O O O Si Si O Si O O O Si O O O Si O Si Si Si O O Si Si O Si Si Si O O O Si Si O Si O O Si O O O O O Si O Si O O O O Si O Si O Si O O O O O O O O O O O O O O O Hf Hf O O O O O Hf Hf Hf Hf O O O O O O O Hf O Hf Hf O Hf O Hf Hf O O O O O Hf O O O O O O Hf O O O Hf O O Hf Hf O Hf O O Hf O Hf Hf O Hf O O O O O O Hf Hf O O O O O O O O O Tc O O O O O O O O O Tc O O O Tc Tc O O Tc Tc O O O O O Tc O O O O O O O O Tc Tc O O O O Tc O Tc Tc O", "tags": "110111110011111110000100100001110110001000001000001010101010001011100111111222121221212111212211212222212221112112122112121111122212212211122211111111111111111111111111111111111111111111111111111111", "positions_angstrom": [[10.37, 2.147, 11.474], [9.845, 2.912, 14.582], [5.498, 1.942, 7.641], [5.322, 7.727, 11.679], [8.918, 1.493, 11.833], [3.604, 8.114, 9.629], [2.617, 6.905, 9.245], [1.939, 3.117, 13.801], [8.62, 5.064, 6.541], [3.021, 6.167, 7.848], [7.178, 0.349, 24.6], [7.7, 3.585, 10.781], [4.954, 8.569, 10.377], [7.534, 2.376, 11.839], [4.454, 5.491, 12.59], [8.234, 2.824, 14.764], [5.304, 4.754, 10.28], [2.45, 4.68, 5.638], [6.457, 4.384, 7.87], [3.416, 8.642, 6.102], [3.221, 0.674, 7.281], [7.815, 5.743, 9.291], [1.993, 8.897, 6.898], [6.089, 3.212, 6.819], [7.704, 4.057, 15.653], [8.752, 9.887, 7.163], [2.376, 6.126, 6.333], [6.188, 8.374, 7.653], [5.011, 3.895, 5.815], [3.988, 1.644, 9.774], [3.915, 4.907, 11.163], [4.707, 1.084, 11.143], [9.232, 0.253, 5.864], [6.954, 4.995, 10.479], [0.434, 3.742, 13.716], [0.744, 7.982, 7.425], [3.233, 3.182, 7.634], [9.786, 8.64, 7.336], [1.127, 7.526, 8.961], [7.53, 5.58, 7.657], [8.826, 3.444, 6.442], [0.48, 1.343, 7.481], [0.002, 1.269, 5.922], [3.533, 9.895, 5.072], [2.806, 5.834, 10.43], [3.462, 3.5, 6.034], [7.404, 2.807, 5.971], [4.726, 8.61, 7.036], [8.807, 0.345, 8.483], [3.287, 2.171, 5.128], [9.251, 3.343, 17.499], [3.953, 1.818, 8.183], [1.244, 0.04, 14.497], [2.821, 0.724, 5.675], [3.04, 3.584, 11.458], [9.991, 2.781, 5.515], [6.208, 1.611, 11.365], [9.069, 2.975, 7.984], [5.747, 6.502, 12.622], [6.768, 6.92, 7.235], [9.789, 1.638, 8.542], [0.836, 6.633, 6.495], [2.54, 2.403, 12.449], [7.237, 9.408, 6.989], [4.74, 10.024, 10.952], [10.476, 2.079, 9.893], [1.275, 1.483, 11.95], [3.229, 7.18, 5.421], [1.272, 0.677, 5.161], [7.031, 5.835, 11.875], [7.401, 2.892, 13.374], [6.133, 8.528, 9.259], [4.425, 5.617, 26.6], [9.721, 5.71, 26.656], [9.652, 3.892, 24.815], [10.794, 5.618, 30.248], [2.737, 5.624, 30.288], [8.305, 3.876, 28.48], [3.269, 9.01, 24.877], [1.589, 0.369, 29.868], [5.744, 7.303, 21.929], [10.832, 3.868, 28.291], [2.738, 9.118, 30.288], [8.44, 5.768, 22.9], [5.539, 5.63, 30.23], [10.989, 0.333, 26.204], [4.17, 9.123, 28.753], [11.126, 3.831, 26.137], [3.169, 5.625, 24.925], [4.263, 0.37, 24.747], [5.54, 2.13, 30.231], [1.726, 9.228, 26.248], [10.831, 7.37, 28.292], [5.58, 7.375, 28.271], [11.099, 8.424, 22.055], [9.702, 2.086, 26.628], [9.422, 5.626, 28.776], [1.709, 1.925, 26.025], [9.422, 2.126, 28.775], [1.59, 7.371, 29.87], [8.307, 7.378, 28.48], [6.83, 0.378, 29.863], [5.539, 9.127, 30.227], [3.292, 2.288, 24.761], [1.591, 3.87, 29.87], [3.051, 0.37, 28.47], [5.579, 3.873, 28.275], [1.726, 10.419, 23.878], [2.004, 3.934, 24.604], [6.959, 2.214, 26.246], [6.832, 3.877, 29.863], [6.532, 4.434, 21.34], [4.433, 9.088, 26.604], [7.979, 5.628, 30.292], [4.43, 2.19, 26.578], [3.054, 3.873, 28.473], [10.794, 9.126, 30.247], [8.328, 9.187, 24.961], [4.548, 2.596, 20.236], [2.741, 2.119, 30.288], [1.194, 4.576, 19.718], [6.832, 7.378, 29.86], [9.128, 4.176, 20.919], [3.4, 8.734, 22.705], [5.864, 7.38, 26.198], [8.458, 5.661, 25.079], [8.534, 2.51, 22.814], [4.171, 2.123, 28.756], [7.982, 2.129, 30.298], [8.303, 0.379, 28.481], [5.802, 3.897, 26.159], [7.979, 9.129, 30.294], [4.17, 5.625, 28.755], [5.77, 0.406, 26.125], [3.051, 7.373, 28.468], [9.421, 9.129, 28.774], [9.666, 9.048, 26.57], [6.973, 5.545, 26.463], [4.949, 10.56, 21.226], [5.578, 0.376, 28.274], [10.799, 2.12, 30.244], [10.83, 0.366, 28.289], [11.13, 7.354, 26.13], [8.459, 2.056, 24.867], [9.678, 0.378, 24.695], [9.874, 7.208, 24.493], [9.58, 5.898, 17.573], [2.34, 10.297, 14.939], [2.042, 7.337, 24.66], [0.979, 3.116, 22.052], [3.842, 7.494, 15.299], [0.448, 5.287, 14.216], [6.372, 10.28, 13.636], [6.418, 0.233, 15.256], [2.267, 6.564, 17.641], [3.825, 1.427, 12.476], [9.082, 7.127, 20.712], [7.278, 4.748, 18.589], [3.469, 5.842, 22.73], [5.103, 7.092, 17.706], [7.872, 1.379, 15.474], [1.492, 7.614, 12.824], [3.54, 7.265, 20.34], [10.868, 4.394, 21.167], [6.476, 9.332, 16.198], [7.171, 4.058, 24.321], [6.918, 9.192, 26.45], [3.442, 7.622, 17.12], [4.714, 1.676, 21.632], [0.023, 0.821, 17.059], [5.022, 1.079, 15.613], [8.19, 5.046, 17.224], [5.388, 6.452, 15.871], [8.213, 0.887, 18.56], [7.342, 7.385, 24.802], [9.425, 7.698, 13.755], [6.059, 2.217, 22.536], [1.71, 5.602, 26.422], [7.727, 4.07, 22.427], [6.128, 6.863, 14.146], [4.507, 3.911, 24.629], [2.13, 10.544, 20.971], [7.246, 6.392, 16.472], [4.556, 7.372, 24.684], [4.956, 4.884, 15.809], [10.245, 0.549, 22.017], [10.566, 1.916, 19.58], [9.635, 1.717, 18.18], [0.472, 7.135, 14.066], [1.004, 7.794, 15.521], [3.182, 9.217, 17.562], [3.31, 1.949, 22.722], [8.612, 8.712, 22.86], [9.506, 7.293, 22.295], [11.051, 5.887, 22.124], [1.108, 10.133, 22.223], [4.066, 7.286, 21.936], [10.432, 3.639, 12.16]]}, "run_times": ["melt and quench of 2 cells with the learned potential PET-MAD, 64 runs (198 atoms): 2,517 to 8,341 s each on 4 vCPUs (AMD EPYC, Intel Xeon).", "r²SCAN relaxation, 91 runs (198 atoms): 390 to 1,770 s each on 16 vCPUs (AMD EPYC, Intel Xeon).", "HSE06 single point (198 atoms): 1,706 s on 16 vCPUs (AMD EPYC).", "r²SCAN relaxation, 2 runs (198 atoms): 1,779 to 1,845 s each on 16 vCPUs (AMD EPYC, Intel Xeon)."]}